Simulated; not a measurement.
{"material": "amorphous SiO₂/largely crystalline HfO₂ with an oxide layer of 75% B and 25% Ba", "family": "dipole layers between amorphous silica and largely crystalline hafnia", "design": {"dopant": "B", "codopant": "Ba", "share": 25}, "added_cations_1e14_per_cm2": {"B": 5.44, "Ba": 1.81}, "method": "Learned potentials made this structure. NEP89 quenched the two films, and PET-MAD relaxed them, and then, with every mass set to 25 u, melted the middle of the stack at 5000 K, held it at 3200 K for 4.5 ps, cooled it to 1400 K in 9 ps and then to 100 K, and relaxed it. r²SCAN at 500 eV (PAW, Γ point, dipole correction) then relaxed it for up to 12 steps, towards 0.12 eV/Å. Atoms tagged 0 stayed where the potentials put them, and those tagged 2 moved as one body. The undoped stacks' and crystalline oxides' values were calculated beforehand in the DFT code, with the same PAW files. A threshold shift is the vacuum step of a blank, which is the same stack with a layer of HfO₂, less this stack's.", "check_against_measurements": "This method missed its check: for six elements, differences between mean shifts were 0.32 V off, where 0.25 was allowed and predicting no change gives 0.44. That supports a large change's direction, and not its size. The other quantities are unchecked. No measured shift was compared for B. No measured shift was compared for Ba.", "limits": "There is no silicon channel, gate metal or fixed charge, and the layer was put at the interface by hand. The potentials have no explicit long-range electrostatics. PET-MAD's energies favour large dipoles more than r²SCAN's do, so it probably exaggerates differences between layers. The slab's free faces can set its gap. The melt's height is fixed by an assumed volume for each oxide, which the added thickness mostly repeats.", "note": "This is one small glass. Its step scatters from glass to glass by 0.6 to 1.2 V, depending on the layer, so only the mean of many is a prediction. A state's shares are as the DFT code divides it among the atoms, and another division would give other shares.", "zero_of_the_shifts": "The blank only adds HfO₂ to HfO₂, which should shift nothing, yet its vacuum step lies 0.26 ± 0.05 V from that of the stack with no layer, for an unknown cause. So the zero of these shifts is unsure by about that much, and those from the blank were mostly more negative than the measured ones.", "threshold_shift_of_all_cells_V": {"mean": -0.662, "standard_error": 0.083, "cells": 128, "mean_from_the_stack_with_no_layer": -0.397}, "r2SCAN": {"vacuum_step_hafnia_less_silica_eV": -0.62, "slab_gap_eV": 3.87, "highest_filled_state_shares": {"Si": 0.0, "O": 0.92, "Hf": 0.07, "B": 0.0, "Ba": 0.01}, "lowest_empty_state_shares": {"Si": 0.0, "O": 0.39, "Hf": 0.61, "B": 0.0, "Ba": 0.0}, "threshold_shift_V": -1.163, "largest_force_left_eV_per_angstrom": 0.093, "dopants": {"B": {"effective_coordination_number": 2.95, "oxygen_bond_angstrom": 1.372, "share_of_its_oxygens_on_Si": 0.5, "share_of_its_oxygens_on_Hf": 0.25}, "Ba": {"effective_coordination_number": 5.72, "oxygen_bond_angstrom": 2.734, "share_of_its_oxygens_on_Si": 0.38, "share_of_its_oxygens_on_Hf": 0.46}}, "Si_O_Si_bridges": 43, "oxygens_on_one_Si": 10, "O_O_bonds": 0}, "structure_from_the_learned_potentials": {"cell_angstrom": [10.5, 10.5, 29.0], "elements": "Si Si Si O O Si O Si O O O O O Si O Si O Si O O O Si O O Si O O O O O Si Si Si O Si Si O Si O O O O Si O Si O O O O O Si Si O O O Si Si O O O Si O O Si O O O O O O O O O O Hf O Hf Hf Hf O O Hf O O O O O O Hf Hf O Hf Hf O O Hf Hf O O Hf Hf Hf O O O Hf O Hf O Hf Hf O O O O O Hf O O Hf O O O O O O O O O O Hf O O O O O Hf O O Hf O O O Hf O O O O O B O O B O B B Ba O B Ba B O O", "tags": "0111111110000101010111011111001000110011111001111100000000010000100101112111222211211221122121221212212121112212111211221111212112112221212222211111111111111111111", "positions_angstrom": [[6.223, 4.49, 6.609], [5.953, 4.333, 9.632], [8.242, 2.61, 10.456], [4.111, 3.156, 12.226], [10.092, 8.632, 17.448], [0.856, 5.679, 10.981], [0.844, 5.038, 9.483], [9.103, 8.789, 16.098], [1.161, 7.228, 10.786], [4.187, 0.811, 5.959], [7.568, 8.087, 6.06], [6.368, 3.982, 8.137], [7.666, 4.291, 5.861], [4.383, 7.569, 11.436], [9.73, 7.758, 7.542], [4.372, 1.522, 12.058], [4.166, 2.169, 8.153], [7.414, 0.628, 12.296], [9.373, 4.705, 7.796], [8.359, 1.921, 11.91], [3.046, 0.89, 12.804], [1.881, 10.169, 12.822], [4.89, 8.663, 6.414], [8.41, 7.411, 15.533], [9.051, 7.179, 12.186], [6.6, 5.738, 9.963], [8.366, 7.421, 10.69], [7.089, 10.396, 10.872], [3.679, 10.112, 8.252], [10.27, 10.38, 7.269], [7.491, 0.154, 9.325], [9.988, 9.17, 8.283], [6.169, 7.696, 6.869], [6.127, 0.39, 8.434], [6.903, 7.302, 9.974], [3.678, 4.539, 11.442], [9.416, 6.224, 5.512], [9.2, 7.764, 6.007], [9.56, 3.481, 10.143], [2.038, 4.713, 11.664], [4.164, 8.441, 12.76], [0.377, 0.212, 13.142], [1.865, 8.54, 10.195], [8.571, 9.499, 8.96], [10.389, 3.931, 8.808], [5.866, 7.96, 11.001], [8.287, 1.554, 9.231], [6.762, 3.272, 10.545], [3.42, 7.995, 10.164], [8.3, 10.297, 13.324], [9.216, 4.729, 6.166], [3.746, 9.859, 6.632], [6.428, 7.874, 8.493], [5.076, 3.48, 6.004], [2.205, 9.547, 6.092], [0.645, 10.102, 5.936], [0.906, 2.618, 6.266], [0.977, 9.071, 8.903], [0.717, 1.18, 5.464], [4.354, 4.322, 9.967], [3.995, 2.358, 6.533], [5.842, 6.102, 6.571], [2.51, 2.918, 6.14], [4.596, 0.791, 8.915], [4.405, 1.026, 10.504], [0.59, 2.769, 7.886], [10.373, 3.712, 5.59], [1.866, 9.721, 11.27], [10.183, 8.895, 5.241], [2.996, 2.852, 15.233], [5.849, 1.146, 12.762], [4.236, 5.994, 11.898], [9.636, 4.768, 21.937], [4.336, 0.94, 20.025], [7.875, 4.768, 18.32], [4.399, 6.48, 19.943], [0.887, 0.632, 22.23], [6.136, 8.541, 23.327], [2.632, 3.294, 23.329], [6.136, 10.015, 21.938], [6.094, 3.694, 17.989], [9.596, 2.188, 19.604], [6.135, 2.042, 21.744], [4.318, 3.584, 19.82], [2.314, 9.091, 13.972], [4.384, 1.998, 23.702], [0.885, 2.003, 23.702], [6.094, 1.084, 18.081], [6.038, 2.403, 19.638], [9.635, 3.296, 23.33], [2.637, 10.018, 21.944], [9.667, 7.39, 19.543], [6.132, 3.293, 23.329], [8.071, 8.624, 19.575], [0.886, 7.251, 23.703], [9.638, 8.545, 23.331], [4.238, 10.294, 18.007], [2.636, 2.045, 21.744], [0.879, 0.859, 20.126], [4.385, 0.631, 22.229], [4.383, 5.879, 22.223], [7.589, 10.241, 18.423], [6.138, 7.291, 21.74], [6.303, 6.195, 18.152], [7.881, 1.998, 23.7], [0.878, 10.079, 18.489], [6.15, 6.931, 14.83], [2.726, 2.282, 19.574], [7.886, 7.248, 23.696], [0.885, 5.884, 22.226], [6.317, 7.436, 19.656], [0.881, 4.445, 23.756], [7.968, 6.112, 20.092], [9.589, 0.634, 18.287], [0.99, 3.356, 19.594], [4.384, 4.439, 23.75], [0.71, 4.751, 18.171], [0.814, 6.081, 20.074], [9.641, 2.047, 21.746], [2.636, 8.543, 23.329], [1.261, 3.998, 16.382], [4.609, 5.654, 16.18], [9.619, 6.02, 18.066], [2.405, 0.9, 18.081], [7.884, 4.44, 23.752], [2.517, 5.878, 18.199], [9.638, 10.017, 21.942], [5.742, 9.072, 18.711], [7.835, 3.416, 19.862], [6.134, 4.765, 21.937], [2.474, 7.303, 19.603], [7.824, 0.937, 20.125], [4.387, 7.246, 23.696], [2.634, 7.294, 21.742], [9.646, 7.297, 21.743], [9.826, 8.51, 12.662], [7.884, 5.88, 22.225], [8.875, 2.944, 14.685], [2.632, 4.767, 21.941], [7.885, 0.629, 22.229], [4.388, 9.688, 23.754], [7.884, 9.689, 23.755], [0.888, 9.693, 23.759], [4.494, 5.046, 18.105], [10.045, 5.812, 11.96], [0.762, 8.615, 19.854], [7.867, 9.729, 16.562], [4.449, 10.481, 16.185], [7.923, 6.741, 13.282], [9.693, 9.707, 13.524], [9.936, 9.466, 14.908], [9.52, 3.488, 18.031], [7.492, 7.033, 14.58], [7.832, 4.663, 16.177], [4.891, 6.678, 15.332], [2.516, 3.391, 16.349], [5.459, 2.086, 15.567], [3.227, 3.381, 17.58], [3.464, 8.336, 13.947], [0.824, 2.822, 13.852], [8.418, 3.816, 15.447], [3.823, 7.5, 14.948], [2.789, 8.854, 18.38]]}, "structure_after_r2SCAN": {"cell_angstrom": [10.5, 10.5, 29.0], "elements": "Si Si Si O O Si O Si O O O O O Si O Si O Si O O O Si O O Si O O O O O Si Si Si O Si Si O Si O O O O Si O Si O O O O O Si Si O O O Si Si O O O Si O O Si O O O O O O O O O O Hf O Hf Hf Hf O O Hf O O O O O O Hf Hf O Hf Hf O O Hf Hf O O Hf Hf Hf O O O Hf O Hf O Hf Hf O O O O O Hf O O Hf O O O O O O O O O O Hf O O O O O Hf O O Hf O O O Hf O O O O O B O O B O B B Ba O B Ba B O O", "tags": "0111111110000101010111011111001000110011111001111100000000010000100101112111222211211221122121221212212121112212111211221111212112112221212222211111111111111111111", "positions_angstrom": [[6.223, 4.49, 6.609], [5.922, 4.337, 9.625], [8.222, 2.613, 10.425], [4.137, 3.206, 12.215], [9.528, 8.879, 17.274], [0.852, 5.703, 10.953], [0.834, 5.061, 9.453], [8.668, 9.0, 15.848], [1.174, 7.246, 10.794], [4.187, 0.811, 5.959], [7.568, 8.087, 6.06], [6.368, 3.982, 8.137], [7.666, 4.291, 5.861], [4.351, 7.611, 11.428], [9.73, 7.758, 7.542], [4.309, 1.558, 12.023], [4.166, 2.169, 8.153], [7.322, 0.666, 12.265], [9.373, 4.705, 7.796], [8.323, 1.933, 11.885], [2.938, 0.995, 12.711], [1.776, 10.288, 12.754], [4.89, 8.663, 6.414], [7.987, 7.615, 15.324], [9.007, 7.169, 12.126], [6.548, 5.744, 9.97], [8.358, 7.413, 10.619], [7.036, 10.439, 10.835], [3.679, 10.112, 8.252], [10.27, 10.38, 7.269], [7.492, 0.163, 9.306], [9.988, 9.17, 8.283], [6.169, 7.696, 6.869], [6.127, 0.39, 8.434], [6.869, 7.302, 9.975], [3.654, 4.571, 11.431], [9.416, 6.224, 5.512], [9.2, 7.764, 6.007], [9.563, 3.474, 10.148], [2.015, 4.716, 11.618], [4.046, 8.522, 12.703], [0.238, 0.261, 13.024], [1.863, 8.564, 10.191], [8.571, 9.499, 8.96], [10.389, 3.931, 8.808], [5.851, 7.974, 11.017], [8.291, 1.563, 9.201], [6.745, 3.274, 10.52], [3.416, 8.033, 10.137], [8.207, 10.274, 13.222], [9.216, 4.729, 6.166], [3.746, 9.859, 6.632], [6.428, 7.874, 8.493], [5.076, 3.48, 6.004], [2.205, 9.547, 6.092], [0.645, 10.102, 5.936], [0.906, 2.618, 6.266], [0.977, 9.071, 8.903], [0.717, 1.18, 5.464], [4.322, 4.339, 9.95], [3.995, 2.358, 6.533], [5.842, 6.102, 6.571], [2.51, 2.918, 6.14], [4.596, 0.791, 8.915], [4.367, 1.05, 10.483], [0.59, 2.769, 7.886], [10.373, 3.712, 5.59], [1.812, 9.775, 11.222], [10.183, 8.895, 5.241], [2.38, 3.19, 14.855], [5.775, 1.179, 12.723], [4.186, 6.036, 11.883], [9.037, 5.163, 21.529], [3.761, 1.315, 19.605], [7.294, 5.123, 17.969], [3.806, 6.849, 19.549], [0.288, 1.028, 21.822], [5.537, 8.937, 22.919], [2.033, 3.69, 22.921], [5.537, 10.41, 21.529], [5.536, 4.031, 17.648], [9.019, 2.538, 19.195], [5.536, 2.438, 21.336], [3.737, 3.958, 19.423], [2.188, 9.222, 13.902], [3.785, 2.394, 23.294], [0.287, 2.398, 23.294], [5.538, 1.439, 17.653], [5.479, 2.728, 19.242], [9.037, 3.692, 22.921], [2.038, 10.413, 21.535], [9.09, 7.778, 19.153], [5.534, 3.689, 22.92], [7.464, 8.994, 19.18], [0.287, 7.646, 23.294], [9.04, 8.941, 22.923], [3.669, 10.672, 17.543], [2.037, 2.441, 21.336], [0.308, 1.246, 19.725], [3.786, 1.027, 21.82], [3.784, 6.275, 21.814], [7.016, 10.583, 17.987], [5.54, 7.687, 21.332], [5.688, 6.548, 17.747], [7.283, 2.394, 23.292], [0.332, 10.428, 18.149], [5.877, 6.855, 14.456], [2.141, 2.645, 19.167], [7.288, 7.644, 23.288], [0.286, 6.28, 21.818], [5.718, 7.816, 19.239], [0.283, 4.841, 23.347], [7.359, 6.497, 19.684], [9.026, 0.964, 17.9], [0.408, 3.726, 19.197], [3.785, 4.835, 23.342], [0.125, 5.118, 17.786], [0.236, 6.454, 19.65], [9.043, 2.443, 21.337], [2.038, 8.939, 22.921], [0.654, 4.337, 16.005], [4.253, 5.587, 15.747], [9.022, 6.352, 17.703], [1.828, 1.258, 17.681], [7.285, 4.836, 23.343], [1.957, 6.243, 17.77], [9.039, 10.413, 21.534], [5.166, 9.424, 18.238], [7.273, 3.782, 19.496], [5.536, 5.16, 21.529], [1.892, 7.673, 19.191], [7.222, 1.297, 19.698], [3.788, 7.642, 23.288], [2.035, 7.69, 21.334], [9.047, 7.692, 21.335], [9.759, 8.502, 12.611], [7.286, 6.275, 21.816], [8.405, 3.042, 14.546], [2.034, 5.163, 21.532], [7.286, 1.025, 21.821], [3.789, 10.084, 23.346], [7.285, 10.085, 23.346], [0.289, 10.089, 23.351], [3.909, 5.361, 17.783], [10.025, 5.81, 11.914], [0.214, 8.993, 19.538], [7.435, 9.99, 16.166], [3.898, 10.945, 15.743], [7.834, 6.677, 13.142], [9.596, 9.737, 13.42], [9.778, 9.531, 14.818], [8.937, 3.827, 17.64], [7.221, 7.055, 14.34], [7.32, 4.907, 15.813], [4.652, 6.691, 15.065], [1.905, 3.736, 15.968], [4.874, 2.71, 15.259], [2.63, 3.72, 17.197], [3.338, 8.486, 13.891], [0.254, 2.964, 13.517], [7.955, 3.984, 15.226], [3.696, 7.704, 14.927], [2.212, 9.222, 17.979]]}, "run_times": ["melt and quench of 2 cells with the learned potential PET-MAD, 64 runs (163 atoms): 2,264 to 5,945 s each on 4 vCPUs (AMD EPYC, Intel Xeon).", "r²SCAN relaxation, 128 runs (163 atoms): 100 to 1,123 s each on 16 vCPUs (AMD EPYC, Intel Xeon).", "HSE06 single point, 4 runs (163 atoms): 363 to 443 s each on 16 vCPUs (AMD EPYC)."]}